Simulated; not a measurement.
{"formula": "CrSb(PO4)2", "space_group": "P2_1/m", "property": "orbital make-up of the electronic states", "method": {"name": "r²SCAN+U (U = 1 eV on Cr), with Löwdin's projections of the states", "program": "our DFT code", "known_error": "In our tests on eleven compounds of Cr to Ni, VASP's U, which acts on other orbitals than our DFT code's, gave the d states 1 to 9 points more of the valence edge, in one made the lowest empty state another band's, and moved the d states' centre up by up to 0.4 eV and the anion's p down by up to 0.6 in the five where those were compared, while another choice of orbitals often changes a share by 10 to 60% of itself."}, "notes": ["Our DFT code projects the states on free atoms' orbitals, made orthogonal by Löwdin's method, and our own script averages over energy, so counts and shares are approximate.", "A shell's centre is the mean energy of the middle 80% of its filled states, over all its element's atoms, and its marks are the means around their 10% and 90% points. Its count includes its share of the bonds, so a formally empty shell has one too.", "What a shell has below the lowest energy that is counted, as in the 2s bands of N, O and F, is left out, so its count can be short.", "Energies are from the valence-band top, and states are counted down to −12 eV, or −17 for Sb 5s. A shell may have gaps between its marks, so its centre is a mean and needn't be a level. Weight in a distant band can pull a mark far out, and the centre too.", "The U lowers the filled states of the shell that it acts on and raises the empty ones, so these figures depend on its size.", "The shares of the highest filled and the lowest empty state are means over any states that are degenerate with them. Those within 0.3 eV can differ, since a flatter band nearby can outweigh that state.", "The rest of the states lies in shells that aren't named, such as most elements' outer s, or in no orbital, as between the atoms. Most metals' empty p shells aren't projected on, so their neighbours' counts and shares take in part of that weight.", "These states are calculated without spin–orbit coupling, which would split Sb 5p.", "The remaining notes are on the crystal's structure and ground state.", "In our tests on oxides, the gap in r²SCAN with a U missed measured ones by 0.5 eV on average, and was about as often too wide as too narrow.", "r²SCAN+U can choose the wrong magnetic order, or give one to a crystal that really has none."], "values": {"filled_shells": {"Cr 3d": {"electrons_per_atom": 4.0, "centre_eV": -2.21, "lower_mark_eV": -5.8, "upper_mark_eV": -0.2}, "Sb 5s": {"electrons_per_atom": 1.7, "centre_eV": -5.67, "lower_mark_eV": -10.1, "upper_mark_eV": -0.3}, "Sb 5p": {"electrons_per_atom": 1.3, "centre_eV": -4.62, "lower_mark_eV": -7.7, "upper_mark_eV": -0.7}, "P 3p": {"electrons_per_atom": 1.1, "centre_eV": -5.62, "lower_mark_eV": -7.1, "upper_mark_eV": -2.5}, "O 2p": {"electrons_per_atom": 5.0, "centre_eV": -3.5, "lower_mark_eV": -7.2, "upper_mark_eV": -0.9}}, "shares_within_0.3_eV_of_the_valence_band_top_percent": {"O 2p": 51, "Cr 3d": 34, "Sb 5s": 8, "Sb 5p": 3, "P 3p": 1, "the rest": 3}, "shares_within_0.3_eV_of_the_conduction_band_bottom_percent": {"Cr 3d": 69, "O 2p": 15, "Sb 5p": 2, "P 3p": 1, "the rest": 11}, "shares_of_the_highest_filled_state_percent": {"O 2p": 50, "Cr 3d": 23, "Sb 5s": 16, "Sb 5p": 5, "P 3p": 1, "the rest": 4}, "shares_of_the_lowest_empty_state_percent": {"Cr 3d": 70, "O 2p": 14, "Sb 5p": 3, "P 3p": 1, "Sb 5s": 1, "the rest": 12}}, "structure": {"cell": {"a": 4.828, "b": 5.802, "c": 10.993, "beta": 100.65}, "sites": [["Cr", "2e", 0.0476, 0.25, 0.3037], ["Sb", "2e", 0.4941, 0.25, 0.7704], ["P", "2e", 0.5609, 0.25, 0.126], ["P", "2e", 0.8854, 0.25, 0.5706], ["O", "2e", 0.2082, 0.25, 0.6126], ["O", "2e", 0.2805, 0.25, 0.1702], ["O", "2e", 0.5434, 0.25, 0.9904], ["O", "2e", 0.8181, 0.25, 0.4305], ["O", "4f", 0.2469, 0.5461, 0.8062], ["O", "4f", 0.244, 0.537, 0.3744]], "relaxed_in": "r²SCAN+U (U = 1 eV on Cr)", "starting_structure": "a calculated one from the Materials Project"}, "ground_state": {"method": "r²SCAN+U", "program": "our DFT code", "energy_above_hull_meV_per_atom": 83, "magnetic_order": "antiferromagnetic"}, "run_times": {"this_property": ["Our DFT code, r²SCAN+U single point with density of states (48 atoms, 45 k-points, 300-point k-mesh for the density of states, spin-polarised): 7.6 min on 16 vCPUs (AMD EPYC)."]}}